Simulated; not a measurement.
{"formula": "EuYPb6", "space_group": "P4/mmm", "property": "relaxed structure and formation energy", "method": {"name": "r²SCAN", "program": "our DFT code", "known_error": "On alloys and other crystals with few anions or none in our tests, it missed measured formation enthalpies by 0.05 eV per atom and volumes by 1.5% on average. Its competing phases and elements may have used any of our builds. Put on one zero, their energies agreed within 0.13 meV per atom in nine of ten, but about one magnetic run in fifty ended in another state."}, "notes": ["A learned potential took the relaxation's first steps, and DFT finished it. No distortion of lower symmetry was looked for, except any that an order of spins or orbitals brings, so the crystal may be unstable against one.", "The hull is built from a list of measured and predicted phases of these elements, in the same method. Most of those were relaxed by a learned potential and then loosely by DFT, which in a few left the potential's cell as it was.", "In our tests the cohesive energies of 22 transition metals missed by 0.4 eV per atom on average, and a compound carries its elements' errors in proportion.", "Without spin–orbit coupling, which lowers free atoms of Tl, Pb, Bi and Po, the cohesive energy is too high.", "The states at the Fermi level are averaged over about 0.1 eV.", "A label such as Pb1 counts that element's sites, in the structure's order.", "Our list of phases has no other structure of this formula, so none was compared.", "r²SCAN puts Eu's filled 4f levels too high, which narrows the gap of a compound of divalent Eu or closes it, and its volume can be 5% too small.", "r²SCAN can choose the wrong magnetic order in a metal."], "caution": "Some of these results are doubtful; see the notes after them.", "structure": {"cell": {"a": 4.884, "c": 9.826}, "sites": [["Eu", "1a", 0, 0, 0], ["Y", "1b", 0, 0, 0.5], ["Pb", "1c", 0.5, 0.5, 0], ["Pb", "1d", 0.5, 0.5, 0.5], ["Pb", "4i", 0, 0.5, 0.2541]], "relaxed_in": "r²SCAN", "before_relaxation": {"source": "a guess, made by putting other elements into another crystal's structure, and relaxing or resizing it with learned potentials", "space_group": "P4/mmm", "cell": {"a": 4.966, "c": 9.502}, "sites": [["Eu", "1a", 0, 0, 0], ["Y", "1b", 0, 0, 0.5], ["Pb", "1c", 0.5, 0.5, 0], ["Pb", "1d", 0.5, 0.5, 0.5], ["Pb", "4i", 0, 0.5, 0.2551]]}}, "values": {"formation_energy_eV_per_atom": -0.433, "energy_above_hull_meV_per_atom": 4, "cohesive_energy_eV_per_atom": 3.33, "band_gap_eV": 0.0, "states_at_fermi_level_per_eV_per_atom": 0.65, "unenhanced_sommerfeld_coefficient_mJ_per_K2_per_mol_of_atoms": 1.53, "density_g_per_cm3": 10.51, "volume_Å3_per_atom": 29.3, "magnetic_order": "antiferromagnetic", "kind_of_order_is_decided_in_this_method": true, "net_moment_μB_per_formula_unit": 0.0, "formation_energy_with_spin_orbit_eV_per_atom": -0.455, "band_gap_with_spin_orbit_eV": 0.0, "states_at_fermi_level_with_spin_orbit_per_eV_per_atom": 0.95, "dimensions_of_bonding": 3, "is_polar": false, "nearest_neighbours_Å": {"Pb–Pb": 3.44, "Y–Pb": 3.44, "Eu–Pb": 3.45}, "neighbours": {"Eu": "12 Pb (4 at 3.45 and 8 at 3.49 Å) [cuboctahedron]", "Y": "12 Pb (8 at 3.44 and 4 at 3.45 Å) [cuboctahedron]", "Pb1": "4 Eu at 3.45 Å and 8 Pb at 3.49 Å [cuboctahedron]", "Pb2": "8 Pb at 3.44 Å and 4 Y at 3.45 Å", "Pb3": "2 Y at 3.44 Å, 8 Pb (2 at 3.44, 4 at 3.45 and 2 at 3.49 Å) and 2 Eu at 3.49 Å [cuboctahedron]"}, "lowest_mixture_of_other_formulas": [{"formula": "EuPb3", "space_group": "Pm-3m", "share_of_atoms": 0.5, "formation_energy_eV_per_atom": -0.49, "structure_is_from": "the Materials Project"}, {"formula": "YPb2", "space_group": "Cmcm", "share_of_atoms": 0.375, "formation_energy_eV_per_atom": -0.511, "structure_is_from": "the Materials Project"}, {"formula": "Pb", "share_of_atoms": 0.125}], "energy_above_that_mixture_meV_per_atom": 4}, "notes_on_the_results": {"notes": ["The values with spin–orbit coupling rest on a further run, with no atom moved and the spins started along c. All the others leave it out. In our tests on six compounds, our DFT code and VASP differed by 0.01 eV per atom on average in the coupling's effect on the formation energy. The coupling's change in the states at the Fermi level is only rough, above all near a band's edge, since its tetrahedra aren't corrected for the bands' curvature.", "The formation energy is relative to distorted bcc Eu (antiferromagnetic in r²SCAN), hcp Y (ferromagnetic in r²SCAN, unlike the real metal; the moments lower that metal by about 40 meV per Y atom) and fcc Pb.", "The relaxed crystal is itself among the listed phases, one built by analogy with a form of SrYPb₆.", "Spin–orbit coupling's change in the states at the Fermi level is so large that it may come from a sharp peak in the density of states, and is then unreliable."]}, "run_times": {"relaxation_and_ground_state": ["The learned potential PET-OMat, first guess at the structure, which DFT may not use (8 atoms): 11 s on 4 vCPUs (AMD EPYC).", "Our DFT code, r²SCAN single point, 7 runs (spin-polarised): from 6 s (8 atoms, 75 k-points) to 15 s (8 atoms, 384 k-points) on 4 vCPUs (AMD EPYC), summing to 77 s.", "Our DFT code, r²SCAN single point, 6 runs (16 atoms, spin-polarised): from 8 s (72 k-points, light settings) to 27 s (192 k-points) on 16 vCPUs, summing to 87 s.", "Our DFT code, r²SCAN relaxation, 5 runs (spin-polarised): from 11 s (8 atoms, 384 k-points, 5 steps) to 44 s (16 atoms, 192 k-points, 4 steps) on 16 vCPUs, summing to 1.9 min.", "Our DFT code, r²SCAN single point with band energies (16 atoms, 192 k-points, bands at 120 k-points, spin-polarised): 39 s on 16 vCPUs (AMD EPYC).", "Our DFT code, r²SCAN single point with density of states (16 atoms, 54 k-points, 432-point k-mesh for the density of states, spin-polarised): 36 s on 16 vCPUs (Intel Xeon).", "Our DFT code, r²SCAN+SOC single point with density of states (16 atoms, 54 k-points, 432-point k-mesh for the density of states): 5.2 min on 16 vCPUs (Intel Xeon).", "Together these used 2.7 vCPU-hours."]}}